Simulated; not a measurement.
{"formula": "RhPt4Cu7", "space_group": "P-3m1", "property": "magnetic ordering temperature, exchange couplings and magnons", "method": {"name": "r²SCAN linear response, with a classical Monte Carlo", "program": "The DFT code and UppASD 6.0.2"}, "notes": ["The spins are turned slightly, with all the electrons free to relax, and the energy is mapped on E = −Σ J e·e over pairs of unit vectors, so a positive J favours parallel spins.", "The Curie–Weiss temperature is much rougher than an ordering temperature, and can have the wrong sign where couplings compete.", "A coupling's neighbours are the number of such pairs that an atom of its first site has, on average.", "The values leave out spin–orbit coupling.", "The remaining notes are on the crystal's structure and ground state.", "The magnetic orders were compared without spin–orbit coupling, which is strong on Rh, and can change which is lowest."], "caution": "Some of these results are doubtful; see the notes after them.", "values": {"curie_temperature_K": 154, "mean_field_temperature_K": 217, "curie_weiss_temperature_K": 217, "model_keeps_the_order": true, "magnon_bandwidth_meV": 283, "mean_spins_with_what_they_induce_μB": {"Rh": 0.56}, "chief_couplings": [{"pair": "Rh–Rh", "distance_Å": 2.69, "neighbours": 6, "J_meV": 7.52}, {"pair": "Rh–Rh", "distance_Å": 4.65, "neighbours": 6, "J_meV": 0.22}, {"pair": "Rh–Rh", "distance_Å": 5.37, "neighbours": 6, "J_meV": 0.75}, {"pair": "Rh–Rh", "distance_Å": 7.11, "neighbours": 12, "J_meV": -0.57}, {"pair": "Rh–Rh", "distance_Å": 8.06, "neighbours": 6, "J_meV": 1.3}]}, "structure": {"cell": {"a": 2.687, "c": 25.324}, "sites": [["Rh", "1a", 0, 0, 0], ["Pt", "2d", "1/3", "2/3", 0.1678], ["Pt", "2d", "1/3", "2/3", 0.4152], ["Cu", "1b", 0, 0, 0.5], ["Cu", "2c", 0, 0, 0.253], ["Cu", "2d", "1/3", "2/3", 0.6701], ["Cu", "2d", "1/3", "2/3", 0.9175]], "relaxed_in": "r²SCAN", "starting_structure": "a calculated one from the Alexandria database"}, "ground_state": {"method": "r²SCAN", "program": "dft", "energy_above_hull_meV_per_atom": 53, "magnetic_order": "ferromagnetic", "kind_of_order_is_decided_in_this_method": false}, "notes_on_the_results": {"notes": ["In this calculation it is a metal.", "All of one atom's couplings add up to: Rh +56.1 meV. The model fades them out between 12 and 24 Å, and each sum is of the faded ones, though the chief couplings are given whole.", "In the model this order is stable against every small turn, so no spiral, canting or other order lies lower.", "In one direction its order has next to no stiffness, since its layers or chains are hardly coupled or since couplings cancel, and a lone layer or chain of such spins never quite orders. So the Monte Carlo's figure is only an estimate: the temperature at which the order spreads across the finite sample that was simulated, or across one of its layers. Whether and where the real crystal orders would depend on its anisotropy and on quantum fluctuations, which are left out. In at least one direction its spins are joined only by pairs over 18 Å apart, whose couplings the model mostly or wholly fades out, so the metal's own may be stronger.", "The magnons are from linear spin-wave theory without anisotropy, and some spins twist almost freely, at least in one direction, so no stiffness is given for the long waves. The higher magnons would be broadened by the electrons' spin flips. The model holds these small moments at a fixed size, so its magnons may be far off.", "The response is on a k-mesh of 648 points, with a smearing of 0.1 eV.", "Moments this small change their size as they turn, which the model leaves out, so the temperatures may be wrong by a factor of two or more.", "A metal's distant couplings converge slowly. In our test on 142 metals of up to 16 atoms, by the force theorem, a k-mesh 1.5 times as fine, with the couplings faded out by 36 Å, changed the mean-field temperature by a median 1%. It changed those stiffnesses and magnon speeds that we would give as values by a median 3%, and one in ten by over 14%, and it reversed the order's stability against small turns in 9 of the metals.", "The remaining notes are on the crystal's structure and ground state.", "The magnetic order is undecided, since the lowest states are too close to rank with confidence. DFT often gives a metal weak moments that the real one lacks, so this one's may not be real."]}, "run_times": {"this_property": ["r²SCAN single point (12 atoms, 144 k-points, spin-polarised, light settings): 15 s on 4 vCPUs (Intel Xeon).", "r²SCAN single point with exchange couplings (12 atoms, 648 k-points, spin-polarised): 7.8 min on 16 vCPUs (Intel Xeon).", "UppASD, classical Heisenberg Monte Carlo temperature scan with the model's ground state and spin waves (1 spin and 147 couplings per cell, supercells of some thousands of spins): 4.9 min on 2 vCPUs (AMD EPYC).", "Together these used 2.3 vCPU-hours."]}}